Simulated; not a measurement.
{"material": "amorphous SiO₂/largely crystalline HfO₂ with an oxide layer of 50% Mg and 50% Sc, at 10.9×10¹⁴ cations/cm²", "family": "thinner and thicker dipole layers between amorphous silica and largely crystalline hafnia", "design": {"dopant": "Sc", "codopant": "Mg", "share": 50, "cations": 12}, "added_cations_1e14_per_cm2": {"Mg": 5.44, "Sc": 5.44}, "method": "Learned potentials made this structure. NEP89 quenched the two films, and PET-MAD relaxed them, and then, with every mass set to 25 u, melted the middle of the stack at 5000 K, held it at 3200 K for 4.5 ps, cooled it to 1400 K in 9 ps and then to 100 K, and relaxed it. r²SCAN at 500 eV (PAW, Γ point, dipole correction) then relaxed it for up to 12 steps, towards 0.12 eV/Å. Atoms tagged 0 stayed where the potentials put them, and those tagged 2 moved as one body. The undoped stacks' and crystalline oxides' values were calculated beforehand in the DFT code, with the same PAW files. A threshold shift is the vacuum step of a blank, which is the same stack with a layer of HfO₂, less this stack's. The blank's layer has as many cations as this one. What HSE06 adds to the blank is taken from a blank with eight. No cell was tested for whether bonds still join the silica to the hafnia.", "check_against_measurements": "At this dose the method failed its check. With La, Al and Y, mean shifts from the blank were 0.37 V off, where predicting no shift gives 0.29, though the three came out in the measured order. From the stack with no layer, which wasn't the check's zero, they were 0.20 V off. The measured values were interpolated or scaled from other doses, and the other elements and quantities are unchecked at this one. Measured with Mg alone, in other stacks: −0.2 V (Ritzenthaler et al., ICICDT 2015) and −0.5 V (Sato et al., VLSI Symposium 2008), both at unknown doses. Measured with Sc alone, in other stacks: −0.05 V for a whole film of its oxide, with fixed charge taken out (Adachi et al., ECS Transactions 11(4), 157, 2007).", "limits": "There is no silicon channel, gate metal or fixed charge, and the layer was put at the interface by hand. The potentials have no explicit long-range electrostatics. PET-MAD's energies favour large dipoles more than r²SCAN's do, so it probably exaggerates differences between layers. The slab's free faces can set its gap. The melt's height is fixed by an assumed volume for each oxide, which the added thickness mostly repeats.", "note": "This is one small glass. Its step scatters from glass to glass by 0.6 to 1.2 V, depending on the layer, so only the mean of many is a prediction. A state's shares are as the DFT code divides it among the atoms, and another division would give other shares.", "zero_of_the_shifts": "The blank only adds HfO₂ to HfO₂, which should shift nothing, yet its vacuum step lies 0.41 ± 0.05 V from that of the stack with no layer, for an unknown cause. So the zero of these shifts is unsure by about that much, and those from the blank were mostly more negative than the measured ones.", "threshold_shift_of_all_cells_V": {"mean": -0.558, "standard_error": 0.078, "cells": 127, "mean_from_the_stack_with_no_layer": -0.146}, "r2SCAN": {"vacuum_step_hafnia_less_silica_eV": -2.406, "slab_gap_eV": 3.595, "highest_filled_state_shares": {"O": 0.95, "Si": 0.03, "Hf": 0.0, "Mg": 0.01, "Sc": 0.01}, "lowest_empty_state_shares": {"O": 0.39, "Si": 0.0, "Hf": 0.6, "Mg": 0.0, "Sc": 0.0}, "threshold_shift_V": 1.149, "largest_force_left_eV_per_angstrom": 0.264, "dopants": {"Mg": {"effective_coordination_number": 4.37, "oxygen_bond_angstrom": 2.002, "share_of_its_oxygens_on_Si": 0.43, "share_of_its_oxygens_on_Hf": 0.48}, "Sc": {"effective_coordination_number": 4.71, "oxygen_bond_angstrom": 2.071, "share_of_its_oxygens_on_Si": 0.45, "share_of_its_oxygens_on_Hf": 0.45}}, "Si_O_Si_bridges": 41, "oxygens_on_one_Si": 14, "O_O_bonds": 0}, "HSE06_on_that_structure": {"vacuum_step_hafnia_less_silica_eV": -2.585, "slab_gap_eV": 4.648}, "structure_from_the_learned_potentials": {"cell_angstrom": [10.5, 10.5, 29.0], "elements": "O Si Si O O Si Si O O Si O O Si O O O O O Si O O O O O O O O O Si O O Si O O O Si Si O O O Si O O O Si O O Si O O Si Si Si O Si O O O O Si O O Si Si Si O Si Si O O O O Hf Hf O Hf Hf O O O Hf Hf O O O O O O O O O O Hf O O O Hf Hf Hf O O O O O O Hf O Hf O O O O O O O O O Hf Hf Hf O O O Hf O O O Hf O O Hf Hf Hf O O Hf O O Hf O O Hf O Hf Mg Sc O O O O O Sc Mg O Mg O Sc O Sc O Mg O Mg Mg O Sc O O O Sc O", "tags": "100010111110100100110000101010101110111100001000010111000110101000100110121112112212122212122221121221112221121211222221211111121211212222111122111111111111111111111111111", "positions_angstrom": [[10.109, 0.078, 9.79], [2.773, 7.508, 5.942], [5.548, 6.995, 6.746], [3.584, 1.217, 7.687], [2.624, 1.332, 10.169], [3.217, 6.475, 8.452], [9.849, 5.594, 10.447], [0.893, 0.312, 14.623], [6.022, 0.494, 11.912], [6.09, 10.066, 10.568], [8.569, 2.418, 8.961], [2.497, 7.604, 7.541], [2.191, 1.626, 11.707], [8.548, 8.969, 5.784], [0.393, 4.509, 6.521], [0.644, 1.231, 11.899], [6.854, 7.806, 7.258], [10.115, 5.268, 8.884], [3.955, 1.102, 9.26], [4.694, 10.219, 9.698], [9.142, 8.653, 8.354], [6.147, 5.694, 5.984], [2.276, 0.732, 5.554], [8.913, 0.657, 7.321], [8.66, 1.754, 11.415], [10.33, 0.14, 5.177], [2.234, 3.22, 12.051], [8.212, 4.478, 7.228], [9.842, 0.544, 11.297], [4.796, 1.503, 5.404], [9.542, 4.074, 11.014], [2.027, 4.667, 6.474], [2.973, 6.835, 9.985], [6.5, 1.424, 16.864], [4.995, 2.263, 9.661], [0.05, 9.358, 8.775], [5.556, 3.757, 9.528], [9.228, 10.033, 12.417], [6.496, 8.61, 11.063], [0.709, 6.177, 11.072], [6.69, 4.342, 6.685], [7.545, 0.778, 5.061], [4.416, 7.71, 5.79], [2.776, 3.269, 6.065], [6.289, 0.469, 15.516], [5.593, 3.934, 7.827], [2.401, 5.958, 5.506], [9.656, 5.201, 7.336], [9.346, 6.672, 6.725], [4.852, 0.541, 14.809], [8.824, 0.057, 5.789], [2.279, 4.18, 13.383], [1.692, 7.456, 10.778], [0.92, 8.412, 9.717], [1.202, 10.078, 5.882], [2.55, 5.073, 7.962], [4.798, 6.534, 8.106], [8.615, 6.525, 10.792], [4.717, 4.69, 10.56], [6.364, 1.635, 5.818], [7.011, 3.801, 10.291], [6.475, 1.238, 7.4], [8.434, 3.071, 10.43], [3.366, 1.736, 6.171], [7.773, 1.135, 8.383], [0.888, 9.844, 7.472], [5.023, 4.734, 12.236], [8.456, 7.984, 7.05], [6.737, 3.186, 5.573], [2.192, 3.144, 14.644], [7.281, 0.181, 9.584], [1.851, 8.677, 5.288], [4.723, 3.358, 19.767], [4.593, 2.142, 23.513], [6.318, 9.765, 20.323], [8.085, 3.495, 19.821], [1.077, 8.302, 19.831], [2.842, 0.994, 23.938], [2.839, 4.168, 20.194], [9.615, 9.02, 16.064], [2.84, 10.059, 22.41], [6.345, 10.058, 22.408], [1.018, 4.565, 18.241], [4.592, 3.395, 21.932], [6.526, 9.396, 15.95], [6.345, 8.685, 23.878], [9.843, 8.684, 23.89], [8.104, 8.647, 21.927], [0.968, 9.688, 18.259], [2.84, 6.246, 23.939], [6.234, 6.778, 16.369], [4.593, 0.67, 22.123], [9.84, 4.804, 22.414], [8.092, 5.923, 22.119], [6.344, 0.993, 23.937], [2.866, 9.78, 20.126], [8.118, 8.48, 19.78], [4.592, 7.392, 23.51], [4.794, 8.302, 16.352], [1.084, 8.646, 21.927], [8.095, 3.397, 21.93], [9.874, 9.803, 20.272], [9.808, 4.615, 20.212], [4.785, 9.607, 18.228], [1.092, 0.674, 22.121], [2.839, 4.806, 22.417], [4.591, 5.92, 22.124], [0.96, 3.31, 19.739], [6.369, 4.63, 20.277], [6.344, 3.434, 23.885], [2.92, 9.695, 16.528], [8.095, 0.673, 22.118], [4.289, 7.116, 18.011], [9.848, 7.271, 19.925], [1.091, 3.395, 21.934], [2.838, 8.686, 23.878], [6.342, 6.245, 23.937], [8.095, 2.14, 23.512], [6.342, 4.807, 22.414], [6.268, 5.951, 18.205], [4.594, 8.645, 21.927], [1.21, 5.362, 13.702], [2.787, 7.178, 20.12], [6.208, 0.526, 18.696], [6.571, 2.139, 19.777], [1.455, 1.659, 18.66], [9.604, 2.12, 19.649], [8.094, 7.392, 23.51], [3.949, 8.09, 14.637], [9.838, 3.432, 23.888], [9.945, 0.537, 18.466], [2.863, 0.214, 18.303], [1.089, 7.394, 23.511], [9.48, 3.463, 14.794], [9.839, 6.241, 23.939], [9.843, 10.054, 22.412], [9.842, 0.989, 23.939], [1.09, 5.921, 22.123], [4.493, 8.255, 19.833], [8.143, 7.192, 18.137], [5.364, 3.292, 12.825], [9.956, 5.951, 18.217], [2.842, 3.435, 23.889], [1.092, 2.14, 23.516], [9.933, 5.481, 14.457], [8.2, 7.634, 15.968], [7.489, 1.17, 14.642], [4.275, 1.61, 18.815], [1.348, 8.224, 14.678], [6.099, 5.887, 12.538], [3.587, 5.183, 13.052], [0.563, 2.165, 15.139], [7.676, 0.76, 12.781], [1.129, 7.132, 18.032], [4.818, 1.512, 13.06], [7.902, 4.401, 18.005], [2.754, 9.868, 14.359], [9.691, 1.684, 16.796], [8.202, 2.688, 16.02], [9.57, 6.08, 16.283], [2.543, 6.965, 13.625], [8.08, 10.129, 18.467], [1.034, 8.55, 16.584], [2.779, 5.778, 18.605], [3.059, 0.749, 12.754], [10.171, 9.097, 14.137], [2.103, 8.157, 12.138], [4.712, 4.594, 18.248], [6.278, 7.278, 19.783], [7.421, 7.238, 12.13], [8.721, 7.385, 13.95]]}, "structure_after_r2SCAN": {"cell_angstrom": [10.5, 10.5, 29.0], "elements": "O Si Si O O Si Si O O Si O O Si O O O O O Si O O O O O O O O O Si O O Si O O O Si Si O O O Si O O O Si O O Si O O Si Si Si O Si O O O O Si O O Si Si Si O Si Si O O O O Hf Hf O Hf Hf O O O Hf Hf O O O O O O O O O O Hf O O O Hf Hf Hf O O O O O O Hf O Hf O O O O O O O O O Hf Hf Hf O O O Hf O O O Hf O O Hf Hf Hf O O Hf O O Hf O O Hf O Hf Mg Sc O O O O O Sc Mg O Mg O Sc O Sc O Mg O Mg Mg O Sc O O O Sc O", "tags": "100010111110100100110000101010101110111100001000010111000110101000100110121112112212122212122221121221112221121211222221211111121211212222111122111111111111111111111111111", "positions_angstrom": [[10.118, 0.106, 9.747], [2.773, 7.508, 5.942], [5.548, 6.995, 6.746], [3.584, 1.217, 7.687], [2.537, 1.146, 10.047], [3.217, 6.475, 8.452], [9.864, 5.598, 10.445], [0.781, -0.065, 14.355], [5.882, 0.322, 11.787], [6.026, 9.953, 10.42], [8.573, 2.422, 8.952], [2.497, 7.604, 7.541], [2.134, 1.446, 11.576], [8.548, 8.969, 5.784], [0.393, 4.509, 6.521], [0.563, 1.243, 11.885], [6.854, 7.806, 7.258], [10.115, 5.268, 8.884], [3.932, 1.031, 9.219], [4.665, 10.122, 9.528], [9.142, 8.653, 8.354], [6.147, 5.694, 5.984], [2.276, 0.732, 5.554], [8.913, 0.657, 7.321], [8.613, 1.759, 11.382], [10.33, 0.14, 5.177], [2.345, 3.023, 11.888], [8.212, 4.478, 7.228], [9.783, 0.544, 11.241], [4.796, 1.503, 5.404], [9.52, 4.086, 11.026], [2.027, 4.667, 6.474], [2.984, 6.825, 9.99], [6.397, 0.95, 16.658], [4.948, 2.197, 9.676], [0.05, 9.358, 8.775], [5.515, 3.693, 9.506], [9.142, 9.978, 12.27], [6.373, 8.461, 10.833], [0.73, 6.199, 11.087], [6.69, 4.342, 6.685], [7.545, 0.778, 5.061], [4.416, 7.71, 5.79], [2.776, 3.269, 6.065], [6.121, 0.058, 15.28], [5.593, 3.934, 7.827], [2.401, 5.958, 5.506], [9.656, 5.201, 7.336], [9.346, 6.672, 6.725], [4.677, 0.2, 14.627], [8.824, 0.057, 5.789], [2.277, 3.866, 13.282], [1.707, 7.473, 10.734], [0.917, 8.421, 9.718], [1.202, 10.078, 5.882], [2.55, 5.073, 7.962], [4.798, 6.534, 8.106], [8.642, 6.533, 10.803], [4.659, 4.6, 10.55], [6.364, 1.635, 5.818], [6.972, 3.765, 10.276], [6.475, 1.238, 7.4], [8.416, 3.084, 10.41], [3.366, 1.736, 6.171], [7.773, 1.135, 8.383], [0.888, 9.844, 7.472], [4.978, 4.546, 12.217], [8.456, 7.984, 7.05], [6.737, 3.186, 5.573], [2.142, 2.799, 14.495], [7.278, 0.155, 9.568], [1.851, 8.677, 5.288], [4.459, 2.742, 19.315], [4.33, 1.448, 23.065], [6.055, 9.08, 19.918], [7.841, 2.788, 19.36], [0.84, 7.614, 19.414], [2.579, 0.3, 23.49], [2.542, 3.5, 19.714], [9.446, 8.819, 16.08], [2.577, 9.366, 21.962], [6.082, 9.364, 21.96], [0.654, 3.844, 17.723], [4.329, 2.701, 21.484], [6.312, 8.965, 15.661], [6.082, 7.991, 23.43], [9.58, 7.99, 23.442], [7.84, 7.953, 21.479], [0.809, 9.003, 17.91], [2.577, 5.552, 23.491], [6.054, 6.333, 15.985], [4.33, -0.023, 21.675], [9.577, 4.11, 21.966], [7.829, 5.229, 21.671], [6.08, 0.299, 23.488], [2.638, 9.125, 19.741], [7.874, 7.824, 19.378], [4.329, 6.699, 23.062], [4.569, 7.82, 15.978], [0.821, 7.953, 21.479], [7.832, 2.703, 21.482], [9.607, 9.092, 19.809], [9.529, 3.916, 19.785], [4.538, 9.002, 17.849], [0.828, -0.02, 21.673], [2.576, 4.112, 21.969], [4.328, 5.226, 21.676], [0.642, 2.602, 19.23], [6.124, 3.988, 19.801], [6.081, 2.741, 23.437], [2.69, 9.102, 16.145], [7.832, -0.02, 21.67], [4.048, 6.514, 17.549], [9.625, 6.566, 19.482], [0.828, 2.702, 21.486], [2.575, 7.992, 23.43], [6.079, 5.551, 23.489], [7.832, 1.447, 23.064], [6.079, 4.113, 21.966], [5.984, 5.364, 17.756], [4.33, 7.951, 21.479], [1.11, 4.963, 13.528], [2.555, 6.495, 19.684], [5.95, -0.085, 18.358], [6.271, 1.491, 19.484], [1.208, 1.01, 18.156], [9.272, 1.417, 19.021], [7.831, 6.699, 23.062], [3.704, 7.642, 14.289], [9.575, 2.739, 23.44], [9.657, -0.292, 17.772], [2.622, -0.401, 17.91], [0.826, 6.7, 23.063], [9.36, 3.01, 14.522], [9.576, 5.547, 23.491], [9.58, 9.361, 21.964], [9.579, 0.296, 23.491], [0.827, 5.227, 21.675], [4.231, 7.61, 19.402], [7.879, 6.53, 17.779], [5.323, 3.084, 12.764], [9.688, 5.325, 17.769], [2.579, 2.742, 23.441], [0.828, 1.446, 23.068], [9.839, 4.875, 14.211], [7.917, 7.329, 15.717], [7.329, 0.759, 14.432], [4.035, 0.995, 18.403], [0.934, 7.788, 14.321], [6.051, 5.694, 12.538], [3.531, 4.944, 13.035], [0.468, 1.782, 14.88], [7.545, 0.653, 12.569], [0.92, 6.432, 17.605], [4.686, 1.304, 12.98], [7.722, 3.737, 17.504], [2.527, 9.397, 13.88], [9.558, 1.163, 16.36], [8.056, 2.252, 15.791], [9.33, 5.754, 15.847], [2.269, 6.602, 13.376], [7.767, 9.433, 18.079], [0.882, 7.924, 16.239], [2.544, 5.111, 18.128], [2.962, 0.499, 12.574], [9.877, 8.934, 13.997], [2.16, 8.174, 12.091], [4.447, 3.988, 17.791], [5.991, 6.614, 19.361], [7.231, 7.146, 11.989], [8.305, 7.555, 13.773]]}, "run_times": ["melt and quench of 2 cells with the learned potential PET-MAD, 64 runs (171 atoms): 2,186 to 6,576 s each on 4 vCPUs (AMD EPYC, Intel Xeon).", "r²SCAN relaxation, 127 runs (171 atoms): 106 to 808 s each on 16 vCPUs (AMD EPYC, Intel Xeon).", "HSE06 single point, 4 runs (171 atoms): 643 to 748 s each on 16 vCPUs (AMD EPYC)."]}